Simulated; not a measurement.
{"formula": "Ti2Pd", "space_group": "I4/mmm", "property": "barrier to an atom's migration", "of": {"atom": "Ti", "mechanism": "vacancy", "path": "the easiest"}, "method": {"name": "r²SCAN in a supercell, on paths from nudged elastic bands in the learned potential PET-MAD", "program": "The DFT code, with UPET 0.3.1 and ASE 3.30 for the paths", "known_error": "For vacancies in eight pure metals in our tests, plain r²SCAN missed measured barriers by 0.12 eV on average."}, "notes": ["The barrier is the least energy, above the lowest form of one isolated vacancy, at which the hops that were found join into an endless path. The energy to make the vacancy, its binding to other defects, and zero-point motion are left out.", "The supercell has 54 atoms and repeats every 9.3 Å, with the crystal's lattice held. The vacancy is neutral, since the crystal is a metal.", "The potential's own figures and the size corrections come from structures that the learned potential PET-MAD relaxed and DFT didn't. The potential was trained on r²SCAN.", "Only hops between Ti's own sites were tried, though in an alloy a path through another element's may be lower.", "Each energy has its own size correction, for the strain between the defect and its periodic copies, which the potential finds in a cell of 216 atoms.", "The search follows a limited number of forms and hops, and can miss a lower path.", "Fixed settings of the search for hops, unless a run says otherwise: BFGS relaxes the defect's forms to 0.015 eV/Å or for 150 steps, whichever comes first. Each hop is first relaxed halfway along, in up to 5 of the roomiest ways past the atoms in between. Only hops that may bear on a barrier, and a few more, get a band, by one of those ways. Another way gets one only if its middle lies below that band's top, so a lower way can be missed. A band starts with 5 to 9 images between its ends, and has springs of 1 eV/Å² and the improved tangent. FIRE moves it to 0.3 eV/Å or for 25 steps, and then, with its top image climbing and looser limits for the others, to 0.04 eV/Å or for 80 steps. A band that passes a resting place is split there. A top image that hasn't settled is then moved on its own, by BFGS. A hop is given up if its ends relax to other places, if over 0.12 eV/Å is left on its top image, or if an atom jumps over 2.2 Å between images. In a larger cell BFGS relaxes each form and saddle to 0.01 eV/Å or for 110 steps, with a saddle kept from moving along its unstable mode, or along its band if none is found. It counts as lost there if its fastest atom's distance to one of its 4 nearest neighbours changes by over 0.3 Å. Any band still running 120 minutes into the search is stopped, and so is any relaxation at 180 minutes.", "Fixed settings of the denser bands in PET-MAD: up to 12 hops that still have no saddle, and may decide the easiest path or the barrier that was asked for, get such bands from two starts, and keep the lower. Those have 7 to 35 images between their ends, whatever number the run has set, and springs of 5 eV/Å². FIRE moves them whole for up to 250 steps, and only then do their top images climb, by BFGS. They are given up 220 minutes into the search, and in this potential the search's other two limits on time are 180 minutes longer than usual.", "Fixed settings of DFT's correction of a hop: it takes up to 10 quasi-Newton steps, which start from the potential's force constants and move no atom over 0.2 Å. They end once the next is predicted to change the energy by under 0.02 eV, or 0.06 after the last that is allowed, and that change is added. A saddle whose first forces reach 0.15 eV/Å (rms) is also tested by a step off it, if any step is left."], "structure": {"cell": {"a": 3.102, "c": 9.933}, "sites": [["Ti", "4e", 0, 0, 0.3359], ["Pd", "2a", 0, 0, 0]], "relaxed_in": "r²SCAN", "starting_structure": "a measured one from the Crystallography Open Database"}, "values": {"barrier_eV": 0.66, "path_crosses_the_crystal": "in the ab plane", "hops_calculated_in_DFT": [{"between": "two Ti sites", "length_Å": 2.78, "saddle_above_the_lowest_form_eV": 0.66}], "neighbours_of_the_moving_atom": {"at_the_limiting_saddle": "4 Ti at 2.70 Å and 2 Pd at 2.77 Å", "nearest_other_atom_there": "Ti at 3.26 Å", "nearest_Ti_there_had_they_not_moved": "2.60 Å", "nearest_Ti_when_it_is_on_its_lattice_site": "8 at 2.78 to 3.10 Å"}, "size_correction_in_the_barrier_eV": -0.06, "by_the_learned_potential_alone": {"barrier_eV": 0.62, "energies_along_the_limiting_hop_without_size_correction_eV": [0.0, 0.2, 0.58, 0.68, 0.58, 0.22, 0.02], "limiting_hop_bows_by_Å": 0.1}}, "ground_state": {"method": "r²SCAN", "program": "dft", "energy_above_hull_meV_per_atom": 0, "magnetic_order": "none"}, "notes_on_the_results": {"notes": ["On the potential's vacancy and saddle, r²SCAN found forces of 0.11 eV/Å (rms). Relaxing them in r²SCAN moved atoms by up to 0.10 Å. That took 2 steps for the vacancy and 1 step for the saddle.", "Of 5 candidate hops, the potential has a finished band for 3. The search dropped 1 of the 5 beforehand, for lying over about 5 eV halfway or for sliding to another resting place. With no correction for the cell's size, it has the limiting hop's top at 0.68 eV. The lowest hops that this calculation left to the potential are one of 3.26 Å along c, with its top at 1.04 eV; one of 3.10 Å along a, at 1.44 eV. Those with no finished band include one of 4.39 Å along ⟨110⟩, whose roughly relaxed middle lies at 4.66 eV.", "No barrier is given for all three directions, since the lowest path that was found between Ti's own sites needs a hop of 3.26 Å, while Pd's lie 2.73 Å from them, so that a cycle of jumps through those, which isn't tried, may be lower.", "In the supercell the potential has 0.68 eV for the saddle that limits its own easiest path, and on the same structures, with no atom moved, a second potential, PET-OMat, has 0.62 eV."]}, "run_times": {"this_property": ["The learned potential PET-MAD, relaxations and nudged elastic bands for a vacancy's hops, then single points of the smaller cell in PET-OMat (53 atoms, at least 3 paths, minima and saddles relaxed again with 215 atoms): 2.5 min on 16 vCPUs (AMD EPYC).", "The learned potential PET-MAD, finite-difference Hessian to precondition DFT's steps, 2 runs (53 atoms): 42 s each on 4 vCPUs (AMD EPYC).", "r²SCAN single point, 5 runs (53 atoms, 5×5×5 k-mesh): 62 s to 1.8 min each on 16 vCPUs, summing to 7.8 min.", "Together these used 2.8 vCPU-hours."]}}